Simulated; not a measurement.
{"formula": "SnTeS4", "space_group": "P2/m", "property": "spin–orbit splittings at the band edges", "method": {"name": "r²SCAN with spin–orbit coupling", "program": "dft", "known_error": "In our tests on 11 semiconductors with no atom heavier than tellurium, r²SCAN's split-off energies were typically 5% under the measured ones (in Carrier and Wei, arXiv:cond-mat/0403409), while its gaps are usually too narrow, and its spin splittings have had only one test against measurement (Sakano et al., arXiv:1205.3005)."}, "notes": ["The bands, and so the gap, were made self-consistent with spin–orbit coupling, with no atom moved.", "The crystal has an inversion, which with time reversal keeps every level twofold, so no band's spins are split.", "Coordinates of k are in the reciprocal axes of the conventional cell.", "The remaining notes are on the crystal's structure and ground state.", "Without spin–orbit coupling, a narrow gap in r²SCAN+rVV10 of a compound of Sb, Te, Hg or Tl can be too wide as well as too narrow."], "caution": "The crystal's structure or ground state is in some doubt; see the notes after the results.", "structure": {"cell": {"a": 6.479, "b": 3.724, "c": 5.955, "beta": 89.96}, "sites": [["Sn", "1a", 0, 0, 0], ["Te", "1e", 0.5, 0.5, 0], ["S", "2m", 0.3214, 0, 0.2562], ["S", "2n", 0.1561, 0.5, 0.7513]], "relaxed_in": "r²SCAN+rVV10", "starting_structure": "a calculated one from the Open Quantum Materials Database"}, "values": {"r²SCAN_gap_without_the_coupling_eV": 0.89, "r²SCAN_gap_with_the_coupling_eV": 0.89, "valence_top_at": "near k = (0, 0.37, 0.5)", "conduction_bottom_at": "near k = (0.48, 0.5, −0.31)", "valence_spin_splitting_meV": 0, "valence_spin_splitting_coefficient_α_eV_Å": 0, "conduction_spin_splitting_meV": 0, "conduction_spin_splitting_coefficient_α_eV_Å": 0}, "ground_state": {"method": "r²SCAN+rVV10", "program": "dft", "energy_above_hull_meV_per_atom": 57, "magnetic_order": "none"}, "notes_on_the_results": {"notes": ["Without the coupling, neither edge is a threefold level that lies clear of the other bands, so no split-off energy is given.", "The remaining notes are on the crystal's structure and ground state.", "The crystal's relaxation moved far from the starting structure."]}, "run_times": {"this_property": ["r²SCAN single point, 2 runs (6 atoms): 6 s (60 k-points) and 11 s (280 k-points) on 4 vCPUs (AMD EPYC).", "r²SCAN single point with band energies, 3 runs (6 atoms, 60 k-points): from 6 s (bands at 25 k-points) to 10 s (bands at 140 k-points) on 4 vCPUs (AMD EPYC), summing to 24 s.", "r²SCAN+SOC single point with band energies (6 atoms, 60 k-points, with a search for the band edges over many further k-points): 6 s on 16 vCPUs (AMD EPYC).", "Together these used 4.3 vCPU-minutes."]}}